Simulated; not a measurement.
{"formula": "C16H15FN2Pd", "space_group": "C2/c", "property": "refractive index and optical absorption", "method": {"name": "r²SCAN+rVV10 by independent particles, moved to HSE06's gap, without excitons, local fields, phonons or spin–orbit coupling", "program": "dft", "known_error": "In our tests on three crystals of molecules or rare-gas atoms the refractive index was 6 to 9% too high, partly because their relaxed cells are denser than the measured ones."}, "notes": ["If this gap lies between the filled and the empty d levels of Pd, excitations within that shell can absorb light far below it.", "The onsets rest on HSE06's gap, which is too narrow in such crystals, and leave out excitons, which lower a real edge and so take back much of that error, or reverse it. In our two tests, that gap lay 0.3 and 0.4 eV above the measured edge of absorption.", "Coordinates of k are in the reciprocal axes of the conventional cell.", "The remaining notes are on the crystal's structure and ground state.", "In a crystal of molecules, the gap in r²SCAN+rVV10 was typically 35 to 45% narrower than by G₀W₀ in our tests."], "values": {"refractive_index_at_long_wavelengths": 1.8, "electronic_permittivity": 3.25, "refractive_index_at_589_nm": 1.85, "refractive_index_at_589_nm_by_polarisation": {"at 12° from c": 1.76, "at 15° from a": 1.88, "along b": 1.91}, "birefringence_at_long_wavelengths": 0.128, "birefringence_at_589_nm": 0.143, "abbe_number": 23, "onset_of_direct_absorption_at_1_per_μm_eV": 3.94, "onset_above_band_gap_eV": 0.13, "onset_of_direct_absorption_at_10_per_μm_eV": 4.69, "direct_absorption_at_589_nm_per_μm": 0, "efficiency_of_an_ideal_solar_cell_0.5_μm_thick_by_direct_absorption_percent": 0.1}, "structure": {"cell": {"a": 17.02, "b": 9.924, "c": 9.208, "beta": 117.32}, "sites": [["N", "8f", 0.1337, 0.0831, 0.3314], ["H", "4e", 0, 0.4896, 0.25], ["H", "8f", -0.0033, 0.3817, 0.5136], ["H", "8f", 0.004, 0.136, 0.5193], ["H", "8f", 0.1223, 0.2541, 0.1967], ["H", "8f", 0.1133, 0.3871, 0.4992], ["H", "8f", 0.1568, 0.085, 0.977], ["H", "8f", 0.1792, 0.4272, 0.9077], ["H", "8f", 0.2153, 0.2253, 0.7103], ["Pd", "4e", 0, 0.0816, 0.25], ["C", "4e", 0, 0.5992, 0.25], ["C", "4e", 0, 0.8836, 0.25], ["C", "8f", -0.0008, 0.3292, 0.6192], ["C", "8f", 0.0016, 0.1888, 0.6212], ["C", "8f", 0.1689, 0.182, 0.2798], ["C", "8f", 0.1882, 0.007, 0.9399], ["C", "8f", 0.1843, 0.3983, 0.5513], ["C", "8f", 0.2209, 0.4998, -0.0018], ["C", "8f", 0.2408, 0.3071, 0.6661], ["F", "4e", 0, 0.2895, 0.25]], "relaxed_in": "r²SCAN+rVV10", "starting_structure": "a measured one from the Crystallography Open Database"}, "ground_state": {"method": "r²SCAN+rVV10", "program": "dft", "energy_above_hull_meV_per_atom": 224, "magnetic_order": "none"}, "notes_on_the_results": {"notes": ["Every transition is moved up by 1.12 eV, which makes the least direct gap 3.83 eV, as in HSE06. That is also its band gap, to within 0.02 eV.", "The transition across r²SCAN+rVV10's least direct gap, at a point near k = (0, 0.67, 0), is forbidden or nearly so: its Kane energy 2|p|²/m is under 0.01 eV. The first transition at that point whose mean Kane energy is 1 eV or more lies 1.91 eV higher.", "Some polarisation reaches 1 per μm at 3.87 eV, and at 4.15 eV all of them do, a spread of 0.28 eV. The first polarisation lies at 13° from a and the last at 48° from c, 82° apart.", "Up to 11 eV, the mean ε₂, smoothed by 0.1 eV, has peaks of 2.1 at 4.8 eV, 5.6 at 6.0 eV, 7.1 at 6.7 eV and 3.4 at 7.7 eV.", "The remaining notes are on the crystal's structure and ground state.", "Its volume ends 6% smaller than in the measured structure from which it began. The calculation leaves out thermal and zero-point expansion."]}, "run_times": {"this_property": ["HSE06 single point with band energies (70 atoms, 16 k-points, bands at 4 k-points): 61 s on 32 vCPUs (Intel Xeon).", "r²SCAN+rVV10 single point with independent-particle optics (70 atoms, 24 k-points, 12-point k-mesh for the optics, 292 bands, k·p interpolation between the k-points): 35 s on 16 vCPUs (AMD EPYC).", "r²SCAN+rVV10 single point with independent-particle optics (70 atoms, 24 k-points, 1 k-point for the optics, 108 empty bands): 31 s on 16 vCPUs (AMD EPYC).", "Together these used 50 vCPU-minutes."]}}